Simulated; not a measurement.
{"formula": "Ca2Ag3AsO6", "space_group": "C2/m", "property": "dielectric response", "method": {"name": "r²SCAN perturbation theory, at 0 K", "program": "dft", "known_error": "In our tests against measurements, in r²SCAN, electronic permittivities under 5, in transition metals' compounds, were typically 10% off (4 crystals), and static ones under 20 were 4% off (85, mostly measured at room temperature)."}, "notes": ["In our tests on crystals that have gaps under 1.5 eV and no Pb or Bi, the electronic permittivity was up to 40% off.", "The indices and the reflectance, at normal incidence, hold well below the gap and above the vibrations, and the polarisability is by Clausius and Mossotti's relation. A single permittivity is a mean over directions, and the single index and the reflectance follow from the mean electronic permittivity. The principal indices are listed lowest first, and the birefringence is their spread.", "Tensors have x along a and y in the plane of a and b, and a Born tensor is that of the atom at its site's listed position, with a row for each direction of the field. An element's sites are numbered in the structure's order.", "The listed frequencies are harmonic, at Γ and transverse, with each degenerate set given once. Stability away from Γ wasn't calculated.", "The remaining notes are on the crystal's structure and ground state.", "r²SCAN puts Cu's and Ag's filled d levels too high, so such a compound's gap is typically 0.8 to 1.5 eV too narrow, and can close."], "caution": "Some of these results are doubtful; see the notes after them.", "structure": {"cell": {"a": 5.698, "b": 9.957, "c": 6.441, "beta": 108.19}, "sites": [["Ag", "2a", 0, 0, 0], ["Ag", "4g", 0, 0.3586, 0], ["Ca", "4h", 0, 0.1669, 0.5], ["As", "2d", 0, 0.5, 0.5], ["O", "4i", 0.1678, 0, 0.3358], ["O", "8j", 0.078, 0.3629, 0.336]], "relaxed_in": "r²SCAN", "starting_structure": "a calculated one from the Alexandria database"}, "values": {"static_permittivity": 8.64, "electronic_permittivity": 4.87, "ionic_permittivity": 3.77, "refractive_index": 2.21, "principal_refractive_indices": [2.201, 2.202, 2.215], "birefringence": 0.014, "reflectance_below_the_gap": 0.142, "electronic_polarisability_Å3_per_formula_unit": 23.3, "static_permittivity_tensor": [[8.94, 0, -0.05], [0, 8.83, 0], [-0.05, 0, 8.15]], "electronic_permittivity_tensor": [[4.9, 0, -0.01], [0, 4.85, 0], [-0.01, 0, 4.85]], "born_charges_e": [{"site": "Ag1", "mean": 0.95, "tensor": [[0.82, 0, 0.44], [0, 0.27, 0], [0.24, 0, 1.75]]}, {"site": "Ag2", "mean": 0.94, "tensor": [[0.42, 0, -0.31], [0, 0.66, 0], [-0.2, 0, 1.76]]}, {"site": "Ca", "mean": 2.49, "tensor": [[2.68, 0, 0.03], [0, 2.73, 0], [0.02, 0, 2.08]]}, {"site": "As", "mean": 4.78, "tensor": [[4.7, 0, -0.06], [0, 4.44, 0], [0.02, 0, 5.21]]}, {"site": "O1", "mean": -2.1, "tensor": [[-2.36, 0, -0.22], [0, -1.5, 0], [-0.5, 0, -2.43]]}, {"site": "O2", "mean": -2.1, "tensor": [[-1.75, 0.29, 0.16], [0.28, -2.12, -0.11], [0.28, -0.38, -2.44]]}], "infrared_active_frequencies_cm-1": [55, 80, 95, 97, 157, 175, 300, 307, 314, 377, 387, 387, 439, 440, 524, 543, 609, 630], "permittivity_that_each_adds": [0.01, 0.01, 0.02, 0.01, 0.0, 0.13, 0.41, 0.33, 0.02, 0.09, 0.57, 0.25, 0.41, 0.55, 0.09, 0.84, 0.01, 0.02], "other_optical_frequencies_cm-1": [23, 81, 121, 135, 283, 298, 300, 319, 358, 446, 447, 527, 550, 559, 679], "highest_polar_longitudinal_frequency_cm-1": 682}, "ground_state": {"method": "r²SCAN", "program": "dft", "energy_above_hull_meV_per_atom": 62, "magnetic_order": "none"}, "notes_on_the_results": {"notes": ["The k-mesh may be coarse for the vibrations. It wasn't refined further, since a small error in their forces would change the static permittivity by under 4%.", "Of the 3.77 that the ions add to the mean permittivity, 0.84 comes from the vibration at 543 cm⁻¹ (kinetic energy 81% O and 10% As), 0.57 from that at 387 cm⁻¹ (72% O and 25% As) and 0.55 from that at 440 cm⁻¹ (79% O and 20% As). The lowest vibration that adds 0.1 or more is at 175 cm⁻¹ (76% Ca and 18% As), and adds 0.13. The polar vibrations' mean frequency, weighted by what each adds and taken over inverse squares, is 373 cm⁻¹. That leaves out those under 175 cm⁻¹, which together add only 0.05.", "The lowest optical vibration's kinetic energy is 62% Ag, 28% Ca and 10% O, and the highest one's 100% O.", "The structure's symmetry forbids piezoelectricity."]}, "run_times": {"this_property": ["r²SCAN DFPT Γ-point phonons, permittivity and Born charges with their ground state (12 atoms, 100 k-points, further k-points of its own for the field's response): 92 s on 16 vCPUs (Intel Xeon)."]}}